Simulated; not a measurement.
{"formula": "C14H32MgN10O16", "space_group": "P-1", "property": "Bader charges", "method": {"name": "r²SCAN+rVV10, with Bader's analysis of the density", "program": "our DFT code", "known_error": "In our tests on over 100 crystals, our DFT code's and VASP's mean charges of an element differed by 0.01 e in the median, and by about 0.3 e at most, in perchlorates, where our DFT code's match a calculation with all the electrons."}, "notes": ["Sites are numbered by element in the order of the structure's list, and are given only where an element's atoms differ by 0.05 e or more.", "A Bader charge is not an oxidation state: in a salt it's usually smaller, and in an alloy it also counts how the atoms share the space.", "Our own script averages the atoms' charges, and gives any maximum of the density on a bond between two like atoms of a non-metal or metalloid to those atoms."], "caution": "The crystal's structure or ground state is in some doubt; see the notes after the results.", "structure": {"cell": {"a": 7.217, "b": 7.403, "c": 12.155, "alpha": 86.64, "beta": 73.81, "gamma": 82.58}, "sites": [["Mg", "1a", 0, 0, 0], ["C", "2i", 0.0135, 0.239, 0.491], ["C", "2i", 0.1298, 0.2692, 0.5665], ["C", "2i", 0.1451, 0.4085, 0.7417], ["C", "2i", 0.1632, 0.5802, 0.3099], ["C", "2i", 0.1919, 0.6988, 0.4734], ["C", "2i", 0.4421, 0.4158, 0.9054], ["C", "2i", 0.4499, 0.4372, 0.1702], ["O", "2i", 0.0172, 0.1166, 0.3261], ["O", "2i", 0.0089, 0.7419, 0.9454], ["O", "2i", 0.113, 0.908, 0.1365], ["O", "2i", 0.2715, 0.4695, 0.9645], ["O", "2i", 0.2839, 0.0027, 0.9024], ["O", "2i", 0.3037, 0.213, 0.5482], ["O", "2i", 0.4609, 0.9451, 0.681], ["O", "2i", 0.4787, 0.7441, 0.0942], ["N", "2i", 0.0348, 0.3694, 0.6634], ["N", "2i", 0.1115, 0.1497, 0.3952], ["N", "2i", 0.244, 0.49, 0.2135], ["N", "2i", 0.2742, 0.6126, 0.375], ["N", "2i", 0.3049, 0.7261, 0.5382], ["H", "2i", 0.1052, 0.3231, 0.0194], ["H", "2i", 0.1021, 0.3272, 0.8204], ["H", "2i", 0.0972, 0.9886, 0.2004], ["H", "2i", 0.1198, 0.5536, 0.7595], ["H", "2i", 0.1221, 0.6535, 0.9484], ["H", "2i", 0.165, 0.4786, 0.1581], ["H", "2i", 0.2458, 0.8448, 0.1208], ["H", "2i", 0.2465, 0.8005, 0.6096], ["H", "2i", 0.2982, 0.3707, 0.7002], ["H", "2i", 0.3424, 0.9782, 0.8203], ["H", "2i", 0.366, 0.0874, 0.919], ["H", "2i", 0.4225, 0.0417, 0.6313], ["H", "2i", 0.4515, 0.7003, 0.507], ["H", "2i", 0.3987, 0.0861, 0.3508], ["H", "2i", 0.4872, 0.5951, 0.7581], ["H", "2i", 0.4735, 0.3141, 0.1207]], "relaxed_in": "r²SCAN+rVV10", "starting_structure": "a measured one from the Crystallography Open Database"}, "values": {"mean_charges_e": {"Mg": 1.78, "C": 1.03, "O": -1.21, "N": -1.11, "H": 0.44}, "charges_of_unlike_sites_e": {"C1": 0.5, "C2": 1.44, "C3": 0.27, "C4": 1.71, "C5": 1.22, "C6": 1.75, "C7": 0.35, "O1": -0.61, "O2": -1.33, "O3": -1.32, "O4": -1.29, "O5": -1.32, "O6": -1.25, "O7": -1.24, "O8": -1.28, "N1": -1.29, "N2": -0.35, "N3": -1.28, "N4": -1.31, "N5": -1.31, "H1": 0.63, "H2": 0.09, "H3": 0.64, "H4": 0.07, "H5": 0.64, "H6": 0.47, "H7": 0.65, "H8": 0.52, "H9": 0.1, "H10": 0.65, "H11": 0.63, "H12": 0.62, "H13": 0.5, "H14": 0.62, "H15": 0.1, "H16": 0.11}, "mean_basin_volumes_Å3": {"Mg": 4.6, "C": 6.4, "O": 17.2, "N": 13.7, "H": 3.2}}, "ground_state": {"method": "r²SCAN+rVV10", "program": "our DFT code", "energy_above_hull_meV_per_atom": 167, "magnetic_order": "none"}, "notes_on_the_results": {"notes": ["The remaining notes are on the crystal's structure and ground state.", "In our tests on crystals of molecules, so narrow a gap in r²SCAN+rVV10 was typically 25 to 40% narrower than HSE06's, which may itself be too narrow."]}, "run_times": {"this_property": ["Our DFT code, r²SCAN+rVV10 single point with Bader charges (73 atoms, 75 k-points): 35 s on 16 vCPUs (AMD EPYC)."]}}